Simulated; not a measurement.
{"formula": "BaIn4F12", "space_group": "Im-3m", "property": "Bader charges", "method": {"name": "r²SCAN, with Bader's analysis of the density", "program": "our DFT code", "known_error": "In our tests on over 100 crystals, our DFT code's and VASP's mean charges of an element differed by 0.01 e in the median, and by about 0.3 e at most, in perchlorates, where our DFT code's match a calculation with all the electrons."}, "notes": ["A Bader charge is not an oxidation state: in a salt it's usually smaller, and in an alloy it also counts how the atoms share the space.", "Our own script averages the atoms' charges, and gives any maximum of the density on a bond between two like atoms of a non-metal or metalloid to those atoms.", "Electrons between the atoms, as in an electride, count as an atom's unless the density has a maximum there."], "caution": "The crystal's structure or ground state is in some doubt; see the notes after the results.", "values": {"mean_charges_e": {"Ba": 1.74, "In": 1.96, "F": -0.8}, "mean_basin_volumes_Å3": {"Ba": 22.6, "In": 14.1, "F": 16.6}}, "structure": {"cell": {"a": 8.636}, "sites": [["Ba", "2a", 0, 0, 0], ["In", "8c", 0.25, 0.25, 0.25], ["F", "24h", 0, 0.2329, 0.2329]], "relaxed_in": "r²SCAN", "starting_structure": "a calculated one from the Alexandria database"}, "ground_state": {"method": "r²SCAN", "program": "our DFT code", "energy_above_hull_meV_per_atom": 141, "magnetic_order": "none"}, "notes_on_the_results": {"notes": ["The basins leave out 14% of the cell, where the density is under 0.001 electrons per bohr³.", "The remaining notes are on the crystal's structure and ground state.", "The crystal's relaxation began in space group Im-3 with 17 atoms in the primitive cell, and ended within 0.03 Å of the higher symmetry of space group Im-3m.", "The ground state's Fermi level lies about 2.1 eV above a gap of about 3.9 eV, with 2 electrons between them for every 17 atoms.", "In our runs, under 1% of the halogen-rich crystals that began from a measured structure were metals without moments. So the real crystal may distort, split its valences or take moments, and have a gap, though HSE06 seldom opened one in such a metal's own structure."]}, "run_times": {"this_property": ["Our DFT code, r²SCAN single point with Bader charges (17 atoms, 9×9×9 k-mesh): 11 s on 16 vCPUs (AMD EPYC)."]}}